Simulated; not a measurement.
{"formula": "Sb2Se3", "space_group": "Pnma", "property": "a dopant's or impurity's charge states, levels and formation energy", "of": {"defect": "Pb on Sb's site", "site": ["Sb", "4c", 0.0304, 0.25, 0.171]}, "series": ["Guests on Sb's site in Sb2Se3 (Pnma)", "Pb on Sb's site in different crystals"], "results": {"r²SCAN+rVV10": {"method": {"name": "r²SCAN+rVV10 supercell at one k-point, searched from several starting structures in PBEsol, corrected for its size, and set against HSE06's band edges, with the energies of the states that are stable or nearly so from a larger supercell of 120 atoms at four k-points", "program": "VASP 6.6.1 for the supercells and the alignment of the band edges, and our DFT code for the host's permittivities, gap in HSE06 and competing phases, with our own scripts for the search, the relaxations and the size correction", "known_error": "As it's run here, 23 levels of single acceptors were 0.20 eV from measured ones on average, or 48% of their mean depth, and mostly too deep. It gave no value for 1 more, which may be the harder ones. The tests of the method as it's run here weren't blind: the calculation, and our rules for which values count, were refined after results on those cases had been seen, though nothing was fitted to them. With earlier builds and no larger supercell, a blind test missed our pass mark on 15 acceptors, whose depths were 0.20 eV from measured ones on average (75% of the mean depth), and mostly too large. Formation energies were checked only for 8 interstitial 3d metals in Si, and were 0.43 eV (16%) from measured ones on average, and mostly too low.", "formation_energies": "They are VASP's, all raised by 0.01 eV, which is our DFT code's difference from it on single points at a charge of −1, each with its own elements. That is because VASP's PAW files here are lighter."}, "values": {"host_band_gap_in_HSE06_eV": 1.41, "stable_charges": [1, -1], "transition_levels": [{"charges": "+1/-1", "above_valence_band_eV": 0.25, "below_conduction_band_eV": 1.17}], "formation_energy_with_fermi_level_at_valence_band_top_eV": {"+1": 0.23, "-1": 0.72}, "formation_energy_with_fermi_level_in_mid_gap_eV": 0.01, "growth_for_these_energies": {"favours_the_defect": "most", "chemical_potentials_from_elements_at_0_K_eV": {"Pb": -1.32, "Sb": -0.71}, "in_equilibrium_with": ["solid SbSe₂ (structure by analogy)", "solid PbSe from the Materials Project"]}}, "bader_charges": {"method": "Bader's partition of r²SCAN+rVV10's density in our DFT code, on VASP's structures and spins, in units of e. They are usually much smaller than formal charges.", "by_the_cell's_charge": {"+1": {"guest": 0.97, "atom_that_it_replaces": 1.01, "nearest_neighbours": [{"element": "Se", "count": 7, "mean_charge": -0.61, "in_the_perfect_crystal": -0.67}]}, "−1": {"guest": 0.93, "atom_that_it_replaces": 1.01, "nearest_neighbours": [{"element": "Se", "count": 6, "mean_charge": -0.73, "in_the_perfect_crystal": -0.68}]}}}, "second_code": {"method": "Our DFT code repeated the stable states in r²SCAN+rVV10 as single points on VASP's structures and spins, with its own PAW files and its own energies of the elements. It then searched each for a lower electronic state, with the spin free and the atoms held. The structures, the band edges, any change in a larger supercell and any hydrogen-like estimate are taken from the first calculation, so those aren't checked.", "levels_above_valence_band": {"(+1/−1)": {"VASP_eV": 0.25, "dft_eV": 0.26, "difference_as_percent_of_the_gap": 0.8}}, "formation_energy_from_the_elements_in_mid_gap": {"VASP_eV": -0.62, "dft_eV": -0.6, "difference_as_percent": 2.4}, "search_by_charge": {"+1": "It found no state more than 0.05 eV lower.", "−1": "It found no state more than 0.05 eV lower."}}}, "HSE06": {"method": {"name": "HSE06 supercell at one k-point, with the atoms relaxed from where r²SCAN+rVV10 left them after a search in PBEsol, and corrected for its size, with r²SCAN+rVV10's changes of energy in a larger supercell of 120 atoms at four k-points", "program": "Our DFT code, after the semilocal runs in VASP 6.6.1, with our own scripts for the search, the relaxations and the size correction", "known_error": "As it's run here, 22 levels of single acceptors were 0.12 eV from measured ones on average, or 29% of their mean depth. It gave no value for 2 more, which may be the harder ones. The tests of the method as it's run here weren't blind: the calculation, and our rules for which values count, were refined after results on those cases had been seen, though nothing was fitted to them."}, "values": {"host_band_gap_eV": 1.44, "stable_charges": [1, -1], "transition_levels": [{"charges": "+1/-1", "above_valence_band_eV": 0.32, "below_conduction_band_eV": 1.13}]}}, "DD-RSH-CAM": {"method": {"name": "DD-RSH-CAM supercell at one k-point, with the atoms relaxed from where r²SCAN+rVV10 left them after a search in PBEsol, and corrected for its size, with r²SCAN+rVV10's changes of energy in a larger supercell of 120 atoms at four k-points", "program": "Our DFT code, after the semilocal runs in VASP 6.6.1, with our own scripts for the search, the relaxations and the size correction", "known_error": "As it's run here, 20 levels of single acceptors were 0.53 eV from measured ones on average, or 122% of their mean depth, and mostly too deep. We count that as a miss. It gave no value for 4 more, which may be the harder ones. The tests of the method as it's run here weren't blind: the calculation, and our rules for which values count, were refined after results on those cases had been seen, though nothing was fitted to them."}, "values": {"host_band_gap_eV": 1.37, "stable_charges": [1, -1], "transition_levels": [{"charges": "+1/-1", "above_valence_band_eV": 0.28, "below_conduction_band_eV": 1.1}]}}}, "agreement": "The functionals r²SCAN+rVV10, HSE06 and DD-RSH-CAM agree that this defect can turn positive (a donor level) or negative (an acceptor level), and that it is stable at a charge of +1 and −1. A level counts here however deep it is, and needn't dope the crystal. The one level that can be compared is (+1/−1): r²SCAN+rVV10, HSE06 and DD-RSH-CAM put it 18%, 22% and 20% of the way up their gaps, and differ by 4% of the gap. These results aren't independent: the hybrids start from r²SCAN+rVV10's structures and spins, or from each other's, and try no other charge, and r²SCAN+rVV10 takes HSE06's band edges.", "formation_energy_from_the_elements_in_mid_gap": {"about": "The guest comes from its element at 0 K, and any atom that it replaces returns to its own, so no compound limits their chemical potentials. The Fermi level is in the middle of HSE06's gap, and each method has its own lowest charge there. The elements have r²SCAN's structures and magnetic orders in each method, but for weak moments and moves worth under 0.05 eV, and any change that r²SCAN found in a larger supercell is added in each. Unless it's noted otherwise, the r²SCAN and rev-vdW-DF2 values are VASP's, shifted by our DFT code's difference from it on single points in r²SCAN. The HSE06 value comes from the same code and supercells as its levels, with no dispersion forces. The rev-vdW-DF2 value comes from single points in VASP on r²SCAN's structures and spins, at each charge within 0.5 eV of the lowest in r²SCAN. HSE06's and rev-vdW-DF2's formation energies haven't been checked against measurements.", "r²SCAN+rVV10": {"program": "VASP, shifted towards our DFT code", "charge": -1, "energy_eV": -0.6}, "HSE06": {"program": "our DFT code", "charge": -1, "energy_eV": -0.48, "by_charge_with_fermi_level_at_valence_band_top_eV": {"+1": -0.39, "−1": 0.24}}, "rev-vdW-DF2": {"program": "VASP, shifted towards our DFT code", "charge": -1, "energy_eV": -0.38}, "agreement": {"on_the_sign": "they agree", "spread_eV": 0.22, "spread_as_percent_of_the_mean_size": 45}}, "explaining_quantities": {"about": "These are for the first supercell, and the charges that came out stable, except those whose energy is only an estimate. Each functional relaxes from the last one's structure, and stops once it's predicted to gain under 8 meV more (16 in r²SCAN, after its first step), so distances may be a few hundredths of an Å off its own minimum, or still the last one's. One k-point can split bonds that should be equal, by as much as 6% for a soft centre in a narrow gap, and so a splitting of that size doesn't show a real distortion. A guest's move off its site may be false too. Orbitals are Kohn–Sham ones at the supercell's one k-point, which misses the band edges, and count from that functional's own valence-band top with no correction for the cell's charge, so they aren't transition levels. The nearest atoms needn't all be bonded.", "host_band_edges_on_r²SCAN+rVV10's_structure_with_the_mean_potentials_aligned": {"r²SCAN+rVV10": {"valence_band_top_eV": 0.0, "conduction_band_bottom_eV": 1.09}, "HSE06": {"valence_band_top_eV": -0.21, "conduction_band_bottom_eV": 1.21}}, "host_static_permittivity_in_r²SCAN_principal_values": [12.8, 101.4, 108.6], "r²SCAN+rVV10": {"moments_and_shares": "within VASP's atomic spheres", "nearest_atoms_of_the_replaced_atom_Å": {"Se": [2.67, 2.68, 2.69, 3.2, 3.22, 3.25]}, "by_charge": {"+1": {"nearest_atoms_Å": {"Se": [2.93, 2.93, 3.04, 3.07, 3.13, 3.24, 3.3]}, "guest_off_its_site_Å": 0.58, "largest_move_of_a_host_atom_Å": 0.87, "the_cell's_moment_μB": 0, "highest_filled_orbital": {"eV": -0.12, "percent_on_the_guest": 0}, "lowest_empty_orbital": {"eV": 1.13, "percent_on_the_guest": 1}}, "-1": {"no_atom_moved_in_this_functional": true, "nearest_atoms_Å": {"Se": [2.92, 2.94, 2.95, 3.15, 3.23, 3.26, 3.6]}, "guest_off_its_site_Å": 0.25, "largest_move_of_a_host_atom_Å": 0.17, "the_cell's_moment_μB": 0, "highest_filled_orbital": {"eV": -0.03, "percent_on_the_guest": 2}, "lowest_empty_orbital": {"eV": 1.39, "percent_on_the_guest": 1}}}}, "HSE06": {"moments_and_shares": "Hirshfeld's and Voronoi's, in our DFT code", "nearest_atoms_of_the_replaced_atom_Å": {"Se": [2.64, 2.66, 2.67, 3.21, 3.25, 3.26]}, "by_charge": {"+1": {"nearest_atoms_Å": {"Se": [2.93, 2.95, 3.04, 3.07, 3.12, 3.25, 3.33]}, "guest_off_its_site_Å": 0.59, "largest_move_of_a_host_atom_Å": 0.9, "the_cell's_moment_μB": 0, "highest_filled_orbital": {"eV": -0.12, "percent_on_the_guest": 0}, "lowest_empty_orbital": {"eV": 1.62, "percent_on_the_guest": 1}}, "-1": {"nearest_atoms_Å": {"Se": [2.91, 2.93, 2.93, 3.17, 3.23, 3.25, 3.63]}, "guest_off_its_site_Å": 0.26, "largest_move_of_a_host_atom_Å": 0.17, "the_cell's_moment_μB": 0, "highest_filled_orbital": {"eV": -0.03, "percent_on_the_guest": 2}, "lowest_empty_orbital": {"eV": 1.79, "percent_on_the_guest": 1}}}}, "DD-RSH-CAM": {"moments_and_shares": "Hirshfeld's and Voronoi's, in our DFT code", "nearest_atoms_of_the_replaced_atom_Å": {"Se": [2.66, 2.67, 2.68, 3.21, 3.25, 3.25]}, "by_charge": {"+1": {"nearest_atoms_Å": {"Se": [2.94, 2.95, 3.05, 3.07, 3.13, 3.24, 3.32]}, "guest_off_its_site_Å": 0.59, "largest_move_of_a_host_atom_Å": 0.9, "the_cell's_moment_μB": 0, "highest_filled_orbital": {"eV": -0.12, "percent_on_the_guest": 0}, "lowest_empty_orbital": {"eV": 1.52, "percent_on_the_guest": 1}}, "-1": {"nearest_atoms_Å": {"Se": [2.92, 2.94, 2.94, 3.16, 3.22, 3.25, 3.62]}, "guest_off_its_site_Å": 0.26, "largest_move_of_a_host_atom_Å": 0.17, "the_cell's_moment_μB": 0, "highest_filled_orbital": {"eV": -0.04, "percent_on_the_guest": 2}, "lowest_empty_orbital": {"eV": 1.71, "percent_on_the_guest": 1}}}}}, "structure": {"host": {"relaxed_in": "r²SCAN+rVV10", "relaxed_by": "our DFT code", "cell": {"a": 12.011, "b": 3.989, "c": 11.609}, "sites": [["Sb", "4c", 0.0304, 0.25, 0.171], ["Sb", "4c", 0.3552, 0.25, 0.9615], ["Se", "4c", 0.0531, 0.25, 0.6286], ["Se", "4c", 0.2104, 0.25, 0.3061], ["Se", "4c", 0.3721, 0.25, 0.5542]], "starting_structure": "a measured one from the Crystallography Open Database"}, "defect_in_r²SCAN+rVV10": {"supercell_vectors_Å": [[0.0, 0.0, -11.609], [0.0, -11.966, 0.0], [-12.011, 0.0, 0.0]], "the_16_nearest_atoms_from_the_guest_by_charge_Å": {"+1": [["Se", 1.92, -2.03, -0.89], ["Se", 1.7, 1.95, -1.37], ["Se", -1.38, -0.09, -2.71], ["Se", 2.78, -0.81, 1.01], ["Se", -0.54, 1.88, 2.44], ["Se", -0.46, -2.16, 2.37], ["Se", -3.29, -0.17, 0.26], ["Sb", 0.52, 3.86, -0.05], ["Sb", 0.51, -4.19, 0.23], ["Sb", -0.06, 1.9, -3.83], ["Sb", 1.81, 1.99, 3.53], ["Sb", 1.95, -2.21, 3.33], ["Sb", -0.1, -2.07, -4.13], ["Sb", -1.6, -0.07, 4.34], ["Sb", -4.09, 1.85, -1.55], ["Sb", -4.01, -2.16, -1.58]], "-1": [["Se", 1.47, 2.11, -1.39], ["Se", 2.44, 0.02, 1.63], ["Se", 1.47, -2.13, -1.42], ["Se", -1.7, 0.07, -2.65], ["Se", -0.75, -1.98, 2.44], ["Se", -0.74, 2.05, 2.42], ["Se", -3.58, 0.03, 0.31], ["Sb", 0.29, -3.99, -0.04], ["Sb", 0.28, 3.99, -0.02], ["Sb", 1.68, -1.94, 3.38], ["Sb", 1.68, 1.96, 3.38], ["Sb", -0.43, -1.96, -3.92], ["Sb", -0.43, 2.07, -3.91], ["Sb", -1.82, 0.05, 4.32], ["Sb", 4.16, 0.01, -2.38], ["Se", 2.41, -3.97, 1.61]]}}}, "notes": {"on all the methods": ["Charges from +1 to −1 were calculated, in a supercell of 60 atoms whose images lie 11.6 Å apart. There, at one mean-value k-point, away from Γ, VASP relaxed 57 defect structures with PBEsol, and then, with r²SCAN+rVV10, the best at each charge that the defect held. A relaxation stops, often at its first step in the second functional, once it is predicted to gain under 4 meV more in the first or 8 meV in the second (16 after its first step), and that gain is counted. One that runs out of steps may have up to 50 meV left. The size correction (after Kumagai and Oba) uses a static permittivity of 13 to 109 by axis. Of the structures in PBEsol, 20 began from random distortions on the reported site, at charges of +1, 0 and −1, and eight of these came to no usable end. Where PBEsol left other forms near the best there, the lowest few were relaxed in r²SCAN+rVV10 too. That stage found no clearly lower state that is counted. Each of two sites of Sb had its own search through the charges. The numbers here are for the site Sb1, on which the defect costs least in r²SCAN+rVV10, to within 0.05 eV, at a charge of +1.", "Spin–orbit coupling is left out, and could move a level in the 6p shell of Pb by half an eV or more, though hardly one in its 6s shell.", "The levels on the other site are only for information, and are from r²SCAN+rVV10's energies in the first supercell, counted from HSE06's valence-band top. On Sb2 it costs 0.10 eV more in mid-gap, and has (+1/−1) at 0.14 eV.", "Only the nearest neighbours are listed, so longer bonds may be left out.", "An element's sites are numbered in the order in which the structure lists them.", "Every value leaves out spin–orbit coupling, which in r²SCAN+rVV10 narrows the host's gap by 0.09 eV (8%).", "The host was relaxed with its symmetry kept. On a coarser k-mesh that both codes took, VASP's gap with the supercell's PAW files differs from our DFT code's in HSE06 by −0.030 eV (−2.1%), and in DD-RSH-CAM by −0.054 eV (−4.0%). The conduction-band bottom is set by our DFT code's gap, so depths below it from VASP's cells would change by as much against VASP's own.", "DD-RSH-CAM's share of exact exchange comes from the electronic permittivity in r²SCAN, and wasn't made self-consistent. Fitted to the screening in the random-phase approximation on r²SCAN's bands, its inverse range is 1.19 Å⁻¹.", "The search can still miss a lower structure. In 91 settled defects of a random sample, twelve further random starting structures at each charge that they held lowered the least energy at some Fermi level by over 0.1 eV in 11, in r²SCAN's first supercell. The median of those falls was 0.4 eV (17% of the gap), and the largest 1.9 eV. Counting unstable charges too, 27 of 424 states fell by over 0.1 eV. This record's values include no such further random structures.", "To scale any error here, 0.1 eV is 7.1% of this crystal's gap in HSE06. The tests and other runs of ours that the methods' notes cite mostly used earlier builds of the programs."], "on r²SCAN+rVV10": ["Aligned by the mean electrostatic potential, HSE06's valence-band top lies 0.21 eV below r²SCAN+rVV10's, and its conduction-band bottom 0.12 eV above r²SCAN+rVV10's, whose gap is 1.09 eV with the supercell's settings. Unless it is said below, a deep level stays put while those edges move, so its depth changes by that edge's shift.", "With r²SCAN+rVV10, VASP also relaxed the states that are stable or nearly so in a larger supercell, of 120 atoms whose images lie 16.7 Å apart, and corrected them likewise. That changed their energies by 0.00 eV at +1, −0.01 eV at 0 and +0.01 eV at −1. In that cell they and the perfect crystal were last relaxed with four k-points in place of one, which by itself changed their energies by up to 0.01 eV, except that a state with a trapped or a widely spread carrier kept one, and takes that change from a state without it. The results include those changes, while the structures are the first cell's. Any other charge takes the change of the nearest one that was repeated. Counting from the valence-band top, the first cell alone gave (+1/−1) at 0.24 eV.", "The level (+1/−1) takes more than one electron at once (negative U), and there the charge 0 lies 0.24 eV higher by a hydrogen-like estimate.", "At a charge of −1, it has 6 Se at 2.92 to 3.26 Å, where Sb had 6 Se at 2.67 to 3.23 Å, and lies 0.3 Å off the site. At a charge of +1, it has 7 Se at 2.93 to 3.30 Å, where Sb had 6 Se at 2.67 to 3.23 Å, and lies 0.6 Å off the site, and one Se atom has moved 0.9 Å off its site, and two Se have formed a bond of 2.41 Å.", "With the Fermi level less than 0.69 eV below the conduction-band bottom its energy is below zero, so it would form until it had pushed the Fermi level back.", "The chemical potentials rest on energies at 0 K in r²SCAN+rVV10, by our DFT code, of the elements, the host and any competing phases, each relaxed within its symmetry and searched for lower magnetic states in small cells. Those phases were picked from lists of known and predicted crystals by earlier calculations and learned potentials' estimates, so one may have been missed. Unmeasured cells that seem to be only the host with a little of the guest weren't counted.", "The potentials depend on a compound of which our lists have no measured structure. If it isn't really so stable, the defect would usually cost less."], "on HSE06": ["Our DFT code then relaxed the perfect cell and three of the defect's structures in HSE06, on the same lattice but without dispersion forces. The perfect cell's atoms moved by up to 0.03 Å, which gained 0.14 eV, and the defect's structures were given the same moves beforehand. The valence-band top and the gap of 1.44 eV are HSE06's by our DFT code for the crystal's own cell, whose atoms were relaxed likewise, but on a k-mesh and with its symmetry kept. That widened the gap by 0.03 eV.", "At each structure's end our DFT code searched for a lower electronic state, with the net spin free. The atoms were held in that search, so it can miss a state that is lower only once they have moved. For the states that count it found none more than 0.03 eV lower.", "With r²SCAN+rVV10, VASP also relaxed the states that are stable or nearly so in a larger supercell, of 120 atoms whose images lie 16.7 Å apart, and corrected them likewise. That changed their energies by 0.00 eV at +1, −0.01 eV at 0 and +0.01 eV at −1. In that cell they and the perfect crystal were last relaxed with four k-points in place of one, which by itself changed their energies by up to 0.01 eV, except that a state with a trapped or a widely spread carrier kept one, and takes that change from a state without it. HSE06 wasn't run in that cell, and its energies at those charges are given the same changes. Any other charge takes the change of the nearest one that was repeated.", "As the Fermi level rises through the gap, the defect's charge goes from +1 to −1. (+1/−1) lies 0.32 eV above the valence-band top and 1.13 eV below the conduction-band bottom. It takes more than one electron at once (negative U), and there the charge 0 lies 0.23 eV higher.", "Counting from the valence-band top, the study from r²SCAN+rVV10's energies, in HSE06's gap of 1.41 eV on r²SCAN's structure, has (+1/−1) at 0.25 eV.", "At a charge of −1, it has 6 Se at 2.91 to 3.25 Å, where Sb had 6 Se at 2.64 to 3.27 Å, and lies 0.3 Å off the site. At a charge of +1, it has 7 Se at 2.93 to 3.33 Å, where Sb had 5 Se at 2.64 to 3.23 Å, and lies 0.6 Å off the site, and one Se atom has moved 0.9 Å off its site, and two Se have formed a bond of 2.39 Å.", "The defect's own relaxation in HSE06 gained 0.02 eV at +1, 0.01 eV at 0 and 0.01 eV at −1."], "on DD-RSH-CAM": ["Our DFT code then relaxed the perfect cell and three of the defect's structures in DD-RSH-CAM, on the same lattice but without dispersion forces. The perfect cell's atoms moved by up to 0.03 Å, which gained 0.07 eV, and the defect's structures were given the same moves beforehand. The valence-band top and the gap of 1.37 eV are DD-RSH-CAM's by our DFT code for the crystal's own cell, whose atoms were relaxed likewise, but on a k-mesh and with its symmetry kept. That widened the gap by 0.02 eV. DD-RSH-CAM's share of exact exchange falls from 100% at short range to 7% at long range, which is the inverse of the crystal's electronic permittivity, and is half way between at 0.4 Å.", "At each structure's end our DFT code searched for a lower electronic state, with the net spin free. The atoms were held in that search, so it can miss a state that is lower only once they have moved. For the states that count it found none more than 0.03 eV lower.", "With r²SCAN+rVV10, VASP also relaxed the states that are stable or nearly so in a larger supercell, of 120 atoms whose images lie 16.7 Å apart, and corrected them likewise. That changed their energies by 0.00 eV at +1, −0.01 eV at 0 and +0.01 eV at −1. In that cell they and the perfect crystal were last relaxed with four k-points in place of one, which by itself changed their energies by up to 0.01 eV, except that a state with a trapped or a widely spread carrier kept one, and takes that change from a state without it. DD-RSH-CAM wasn't run in that cell, and its energies at those charges are given the same changes. Any other charge takes the change of the nearest one that was repeated.", "As the Fermi level rises through the gap, the defect's charge goes from +1 to −1. (+1/−1) lies 0.28 eV above the valence-band top and 1.10 eV below the conduction-band bottom. It takes more than one electron at once (negative U), and there the charge 0 lies 0.17 eV higher.", "Counting from the valence-band top, the study from r²SCAN+rVV10's energies, in HSE06's gap of 1.4 eV, has (+1/−1) at 0.25 eV. That puts (+1/−1) 1.17 eV below HSE06's conduction-band bottom.", "At a charge of −1, it has 6 Se at 2.92 to 3.25 Å, where Sb had 6 Se at 2.65 to 3.26 Å, and lies 0.3 Å off the site. At a charge of +1, it has 7 Se at 2.94 to 3.32 Å, where Sb had 6 Se at 2.65 to 3.26 Å, and lies 0.6 Å off the site, and one Se atom has moved 0.9 Å off its site, and two Se have formed a bond of 2.39 Å.", "The defect's own relaxation in DD-RSH-CAM gained 0.02 eV at +1, 0.01 eV at 0 and 0.01 eV at −1."]}, "run_times": ["HSE06 single point, with a search for lower states, in our DFT code (60 atoms): 223 s on 8 vCPUs (AMD EPYC).", "HSE06 relaxation, with a search for lower states, in our DFT code, 4 runs (60 atoms): 258 to 3,032 s each on 8 vCPUs (AMD EPYC, Intel Xeon).", "HSE06 band edges of the host in our DFT code (20 atoms): 21 s on 16 vCPUs (AMD EPYC).", "HSE06 relaxation of the host's own cell in our DFT code (20 atoms): 90 s on 8 vCPUs (AMD EPYC).", "HSE06 band edges of the host in our DFT code (20 atoms): 42 s on 8 vCPUs (Intel Xeon).", "DD-RSH-CAM single point, with a search for lower states, in our DFT code (60 atoms): 271 s on 8 vCPUs (AMD EPYC).", "DD-RSH-CAM relaxation, with a search for lower states, in our DFT code, 4 runs (60 atoms): 269 to 2,689 s each on 8 vCPUs (AMD EPYC, Intel Xeon).", "DD-RSH-CAM band edges of the host in our DFT code (20 atoms): 33 s on 16 vCPUs (AMD EPYC).", "DD-RSH-CAM relaxation of the host's own cell in our DFT code (20 atoms): 147 s on 8 vCPUs (AMD EPYC).", "DD-RSH-CAM band edges of the host in our DFT code (20 atoms): 92 s on 8 vCPUs (AMD EPYC).", "HSE06 single point of a reference in our DFT code, 2 runs (1 to 2 atoms): 15 to 18 s each on 8 vCPUs (AMD EPYC).", "r²SCAN+rVV10 single point, with a search for lower states, in our DFT code, 3 runs (60 atoms): 91 to 137 s each on 8 vCPUs (AMD EPYC, Intel Xeon).", "r²SCAN+rVV10 single point of a reference in our DFT code, 2 runs (1 to 2 atoms): 4 to 10 s each on 8 vCPUs (AMD EPYC)."]}